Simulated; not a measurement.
{"formula": "Yb2WO6", "space_group": "P2/c", "property": "refractive index and optical absorption", "method": {"name": "r²SCAN by independent particles, moved to HSE06's gap, without excitons, local fields, phonons or spin–orbit coupling", "program": "dft", "known_error": "We have no test on compounds of ytterbium, and in our tests on 54 other crystals with direct gaps over 1.2 eV, it missed the refractive index measured below the gap by 3% on average."}, "notes": ["Spin–orbit coupling, which is left out, splits a partly filled f shell, and may change the gap and this spectrum markedly.", "The onsets share the error of HSE06's gap. We have no test on such magnets, and in our tests on 44 magnetic insulators of 3d metals HSE06 missed the measured gap by 0.7 eV on average.", "The remaining notes are on the crystal's structure and ground state.", "r²SCAN binds trivalent Yb too weakly, by about 0.6 eV for each Yb atom beyond its usual error, and divalent YbCl₂ by 0.4, in our tests against measurement. It also puts Yb's filled 4f levels too high, which narrows the gap of a compound of divalent Yb or closes it.", "The ground state's band edges weren't searched for again with spin–orbit coupling, so its gap with that may be too wide. The ground state's two gaps alone don't show whether spin–orbit coupling has inverted the bands.", "Beside the open 4f shell of trivalent Ce, Eu or Yb, the gap in r²SCAN usually opens at the 4f levels, and was 4 to 8 times too narrow in our tests on five oxides.", "With spin–orbit coupling a gap in r²SCAN is usually too narrow, unless the bands are inverted, so it needn't be nearer the real one than the gap without.", "r²SCAN can choose the wrong magnetic order, or give one to a crystal that really has none."], "caution": "Some of these results are doubtful; see the notes after them.", "values": {"refractive_index_at_long_wavelengths": 2.0, "electronic_permittivity": 3.99, "refractive_index_at_589_nm": 2.03, "refractive_index_at_589_nm_by_polarisation": {"along b": 1.99, "at 49° from a": 2.01, "at 34° from c": 2.07}, "birefringence_at_long_wavelengths": 0.073, "birefringence_at_589_nm": 0.078, "abbe_number": 49, "onset_of_direct_absorption_at_1_per_μm_eV": 4.5, "onset_above_band_gap_eV": 0.08, "onset_of_direct_absorption_at_10_per_μm_eV": 4.64, "direct_absorption_at_589_nm_per_μm": 0, "efficiency_of_an_ideal_solar_cell_0.5_μm_thick_by_direct_absorption_percent": 0.0}, "structure": {"cell": {"a": 7.527, "b": 5.268, "c": 11.254, "beta": 104.85}, "sites": [["Yb", "2e", 0, 0.1819, 0.25], ["Yb", "2f", 0.5, 0.2371, 0.25], ["Yb", "4g", 0.3019, 0.309, 0.9218], ["W", "4g", 0.2185, 0.2486, 0.6113], ["O", "4g", 0.0144, 0.1408, 0.8903], ["O", "4g", 0.132, 0.3526, 0.4495], ["O", "4g", 0.2121, 0.4856, 0.2292], ["O", "4g", 0.2827, 0.0338, 0.7711], ["O", "4g", 0.3548, 0.0196, 0.07], ["O", "4g", 0.4377, 0.4686, 0.6026]], "relaxed_in": "r²SCAN", "starting_structure": "a calculated one from the Materials Project"}, "ground_state": {"method": "r²SCAN", "program": "dft", "energy_above_hull_meV_per_atom": 0, "magnetic_order": "ferromagnetic", "kind_of_order_is_decided_in_this_method": false}, "notes_on_the_results": {"notes": ["The shift to HSE06's gap, of 3.91 eV, is probably set by d or f levels. It would then be false for the other transitions, and this spectrum far from the real one.", "Every transition is moved up by 3.91 eV, which makes the least direct gap 4.47 eV, as in HSE06. The band gap in HSE06 is 4.42 eV, and without phonons nothing is absorbed between the two.", "The transition across r²SCAN's least direct gap, at Γ, is forbidden or nearly so: its Kane energy 2|p|²/m is under 0.01 eV. No transition at that point up to 3.0 eV higher has a mean Kane energy of 1 eV.", "The polarisations' onsets lie close together: their spread, from where one reaches 1 per μm to where all do, is 0.02 eV.", "Up to 11 eV, the mean ε₂, smoothed by 0.1 eV, has peaks of 0.70 at 4.9 eV, 0.87 at 6.1 eV and 4.6 at 8.6 eV.", "The shift exceeds the gap that it corrects, so the strength of the absorption near the edge is uncertain. Where that absorption is strong, the index is uncertain too, even at long wavelengths. In a magnet one shift for all transitions is crude, and those within an ion's own shell, which colour many such crystals, are missing. If p, d or f levels of W form a band edge, spin–orbit coupling mixes them, which can brighten a weak or forbidden transition, though not one that parity forbids. r²SCAN misplaces the f levels of Yb, so the transitions from or to them are unreliable.", "The remaining notes are on the crystal's structure and ground state.", "Learned potentials relaxed some other structures of this formula and put them higher, and DFT didn't calculate them, so one may still be lower.", "The magnetic order is undecided, since the lowest states are too close to rank with confidence.", "The gap depends on the order: in r²SCAN and on the same k-points, another state, with opposed spins and no net moment, has a gap that is 0.06 eV wider."]}, "run_times": {"this_property": ["HSE06 single point with band energies (36 atoms, 18 k-points, bands at 8 k-points, spin-polarised): 14 min on 32 vCPUs (Intel Xeon).", "r²SCAN single point with independent-particle optics, with its SCF unconverged, 2 runs (36 atoms, 96 k-points, spin-polarised): 7.6 min (1 k-point for the optics, 105 empty bands) and 9.5 min (158 empty bands) on 16 vCPUs (AMD EPYC).", "r²SCAN single point with independent-particle optics, 2 runs (36 atoms, 96 k-points, spin-polarised): 5.5 min (1 k-point for the optics, 105 empty bands) and 24 min (158 empty bands, k·p interpolation between the k-points) on 16 vCPUs (AMD EPYC).", "Together these used 20 vCPU-hours."]}}